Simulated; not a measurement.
{"formula": "C8H6BrN", "space_group": "P-1", "property": "Bader charges", "method": {"name": "r²SCAN+rVV10, with Bader's analysis of the density", "program": "our DFT code", "known_error": "In our tests on over 100 crystals, our DFT code's and VASP's mean charges of an element differed by 0.01 e in the median, and by about 0.3 e at most, in perchlorates, where our DFT code's match a calculation with all the electrons."}, "notes": ["Sites are numbered by element in the order of the structure's list, and are given only where an element's atoms differ by 0.05 e or more.", "A Bader charge is not an oxidation state: in a salt it's usually smaller, and in an alloy it also counts how the atoms share the space.", "Our own script averages the atoms' charges, and gives any maximum of the density on a bond between two like atoms of a non-metal or metalloid to those atoms.", "The remaining notes are on the crystal's structure and ground state.", "In a crystal of molecules, the gap in r²SCAN+rVV10 was typically 35 to 45% narrower than by G₀W₀ in our tests."], "caution": "The crystal's structure or ground state is in some doubt; see the notes after the results.", "values": {"mean_charges_e": {"C": 0.12, "H": 0.06, "N": -1.29, "Br": -0.03}, "charges_of_unlike_sites_e": {"C1": -0.03, "C2": -0.01, "C3": 0.01, "C4": 0.0, "C5": 0.02, "C6": 0.13, "C7": -0.09, "C8": 0.93, "H1": 0.05, "H2": 0.06, "H3": 0.04, "H4": 0.04, "H5": 0.09, "H6": 0.11}, "mean_basin_volumes_Å3": {"C": 10.0, "H": 6.8, "N": 20.9, "Br": 36.8}}, "structure": {"cell": {"a": 7.144, "b": 7.736, "c": 8.005, "alpha": 74.05, "beta": 62.63, "gamma": 96.87}, "sites": [["C", "2i", 0.1132, 0.2617, 0.4567], ["C", "2i", 0.1564, 0.2529, 0.1297], ["C", "2i", 0.1732, 0.358, 0.2418], ["C", "2i", 0.2108, 0.3399, 0.9316], ["C", "2i", 0.2452, 0.5537, 0.1507], ["C", "2i", 0.2827, 0.5364, 0.8397], ["C", "2i", 0.2977, 0.6416, 0.9527], ["C", "2i", 0.3385, 0.6234, 0.636], ["H", "2i", -0.0627, 0.1865, 0.5505], ["H", "2i", 0.1014, 0.1009, 0.1985], ["H", "2i", 0.1483, 0.3621, 0.5183], ["H", "2i", 0.2038, 0.1588, 0.4673], ["H", "2i", 0.2003, 0.2584, 0.8442], ["H", "2i", 0.2633, 0.6368, 0.2343], ["N", "2i", 0.3837, 0.6891, 0.469], ["Br", "2i", 0.3931, 0.9066, 0.8313]], "relaxed_in": "r²SCAN+rVV10", "starting_structure": "a measured one from the Crystallography Open Database"}, "ground_state": {"method": "r²SCAN+rVV10", "program": "our DFT code", "energy_above_hull_meV_per_atom": 311, "magnetic_order": "none"}, "notes_on_the_results": {"notes": ["The remaining notes are on the crystal's structure and ground state.", "The crystal's relaxation moved far from the starting structure.", "Its volume ends 8% smaller than in the measured structure from which it began. The calculation leaves out thermal and zero-point expansion."]}, "run_times": {"this_property": ["Our DFT code, r²SCAN+rVV10 single point with Bader charges (32 atoms, 140 k-points): 24 s on 16 vCPUs (AMD EPYC)."]}}